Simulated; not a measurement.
{"formula": "Li4Re3O8", "space_group": "R-3m", "property": "electric field gradients and quadrupole couplings", "method": {"name": "r²SCAN", "program": "dft", "known_error": "In our tests on 74 crystals, none a known magnet or with a U, 83 quadrupole couplings lay typically 10% from the measured ones, but small ones can be far off, and in four salts with nearly degenerate d orbitals Fe's Mössbauer splittings were mostly 1.6 to 3 times too large."}, "notes": ["The gradients are for atoms at rest. Vzz is the tensor's principal value of largest size. A coupling is the size of eQVzz/h, for the isotope's tabulated quadrupole moment Q (Stone, IAEA, INDC(NDS)-0833, 2021). A site's number counts its element's sites in the structure's order. The gradients are calculated with harder PAW data than usual, which can change the gradients at elements other than Re by about a tenth.", "Spin–orbit coupling is left out, which can move the gradients at and beside Re. In our tests it moved some heavy elements' by next to nothing, and Bi's in Bi₂Se₃ by over half.", "The remaining notes are on the crystal's structure and ground state.", "With spin–orbit coupling a gap in r²SCAN is usually too narrow, so it needn't be nearer the real one than the gap without.", "The magnetic orders were compared without spin–orbit coupling, which is strong on Re, and can change which is lowest.", "r²SCAN can choose the wrong magnetic order, or give one to a crystal that really has none."], "caution": "Some of these results are doubtful; see the notes after them.", "structure": {"cell": {"a": 5.688, "c": 32.018}, "sites": [["Li", "3a", 0, 0, 0], ["Li", "3b", 0, 0, 0.5], ["Li", "6c", 0, 0, 0.1742], ["Li", "6c", 0, 0, 0.2442], ["Li", "6c", 0, 0, 0.3139], ["Re", "18h", 0.1478, 0.8522, 0.584], ["O", "6c", 0, 0, 0.114], ["O", "6c", 0, 0, 0.3715], ["O", "18h", 0.1627, 0.8373, 0.4572], ["O", "18h", 0.1639, 0.8361, 0.95]], "relaxed_in": "r²SCAN", "starting_structure": "a guess, made by putting other elements into another crystal's structure, and relaxing or resizing it with learned potentials"}, "values": {"sites": {"Li1": {"Vzz_1e21_V_per_m2": -0.079, "asymmetry": 0.37, "isotope": "7Li", "quadrupole_coupling_size_MHz": 0.076, "highest_NQR_line_MHz": 0.039}, "Li2": {"Vzz_1e21_V_per_m2": -0.023, "asymmetry": 0.98, "isotope": "7Li", "quadrupole_coupling_size_MHz": 0.022, "highest_NQR_line_MHz": 0.013}, "Li3": {"Vzz_1e21_V_per_m2": -0.107, "asymmetry": 0.13, "isotope": "7Li", "quadrupole_coupling_size_MHz": 0.104, "highest_NQR_line_MHz": 0.052}, "Li4": {"Vzz_1e21_V_per_m2": 0.023, "asymmetry": 0.63, "isotope": "7Li", "quadrupole_coupling_size_MHz": 0.023, "highest_NQR_line_MHz": 0.012}, "Li5": {"Vzz_1e21_V_per_m2": -0.036, "asymmetry": 0.36, "isotope": "7Li", "quadrupole_coupling_size_MHz": 0.035, "highest_NQR_line_MHz": 0.018}, "Re": {"Vzz_1e21_V_per_m2": 25.9, "asymmetry": 0.1, "Vzz_axis": "towards a neighbouring O", "isotope": "187Re", "quadrupole_coupling_size_MHz": 1214, "highest_NQR_line_MHz": 363}, "O1": {"Vzz_1e21_V_per_m2": -4.36, "asymmetry": 0.03, "isotope": "17O", "quadrupole_coupling_size_MHz": 2.7, "highest_NQR_line_MHz": 0.809}, "O2": {"Vzz_1e21_V_per_m2": -0.6, "asymmetry": 0.32, "isotope": "17O", "quadrupole_coupling_size_MHz": 0.368, "highest_NQR_line_MHz": 0.108}, "O3": {"Vzz_1e21_V_per_m2": -9.14, "asymmetry": 0.26, "isotope": "17O", "quadrupole_coupling_size_MHz": 5.66, "highest_NQR_line_MHz": 1.68}, "O4": {"Vzz_1e21_V_per_m2": -5.63, "asymmetry": 0.9, "isotope": "17O", "quadrupole_coupling_size_MHz": 3.49, "highest_NQR_line_MHz": 0.938}}}, "ground_state": {"method": "r²SCAN", "program": "dft", "energy_above_hull_meV_per_atom": 33, "magnetic_order": "antiferromagnetic"}, "notes_on_the_results": {"notes": ["Among the atoms of Re, Vzz lies along 3 different directions.", "By Löwdin's projections, Re's d orbitals hold 5.15 electrons, and dxy + dx²−y² − (dxz + dyz)/2 − dz² is +0.16, with z along the axis of Vzz. These counts move charge from anions to cations, so they compare only between sites with like neighbours, and to about 0.03 electron. A positive imbalance makes Vzz more positive, but uneven p orbitals, which aren't counted, often outweigh it.", "The gradients are those of the magnetic state, whose order, uneven filling of the orbitals or slight distortion can give a site a gradient or an asymmetry that the structure's symmetry forbids. Where it makes a site's atoms differ, the largest is given. Vzz runs from +22.8 to +25.9 at Re, from −9.14 to −7.06 at O3 and from −5.63 to +4.91 at O4. An NQR line leaves out the hyperfine field of that order, which would split it.", "Where the asymmetry is near 1, Vzz's sign and axis say little.", "The remaining notes are on the crystal's structure and ground state.", "In its magnetic order, a distortion strains the crystal by up to 0.5% and shifts atoms by up to 0.03 Å, which is averaged out in the structure that is given.", "The ground state's band edges weren't searched for again with spin–orbit coupling, so its gap with that may be too wide.", "Without a U, the gap in r²SCAN of a compound with moments on an open d shell can be several times too narrow."]}, "run_times": {"this_property": ["r²SCAN single point with electric field gradients (60 atoms, 72 k-points, spin-polarised, 800 eV cutoff): 5.5 min on 16 vCPUs (Intel Xeon).", "r²SCAN single point (60 atoms, 72 k-points, spin-polarised): 6.2 min on 16 vCPUs (Intel Xeon).", "Together these used 3.1 vCPU-hours."]}}